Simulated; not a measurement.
{"formula": "V3Ni", "space_group": "Pm-3n", "property": "altermagnetism and spin splitting", "method": {"name": "r²SCAN", "program": "dft", "known_error": "Its classing of a given order agreed with a second analysis for all 137 antiferromagnets in our tests, so it is as sure as the calculated order and structure."}, "caution": "The crystal's structure or ground state is in some doubt; see the notes after the results.", "values": {"is_altermagnet": false, "largest_spin_moment_within_a_sphere_μB": 0.45}, "structure": {"cell": {"a": 4.641}, "sites": [["V", "6c", 0.25, 0, 0.5], ["Ni", "2a", 0, 0, 0]], "relaxed_in": "r²SCAN", "starting_structure": "a calculated one from the Materials Project"}, "ground_state": {"method": "r²SCAN", "program": "dft", "energy_above_hull_meV_per_atom": 0, "magnetic_order": "antiferromagnetic"}, "notes_on_the_results": {"notes": ["In the calculated order, spins are opposed in all of the V–V pairs at 2.32 Å and in half at 2.84 Å. The real crystal's pattern can be another.", "It isn't an altermagnet, since an inversion takes one spin's atoms to the other's, which makes the two spins' bands the same at every k-point. None of the orders that were searched is one.", "The remaining notes are on the crystal's structure and ground state.", "DFT often gives a metal weak moments that the real one lacks, so this one's may not be real."]}}